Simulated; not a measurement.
{"formula": "Ni2PdTiO6", "space_group": "R3", "property": "electric field gradients and quadrupole couplings", "method": {"name": "r²SCAN+U (U = 2.4 eV on Ni and 1.4 eV on Ti)", "program": "our DFT code", "known_error": "In our tests on 74 crystals, none a known magnet or with a U, 83 quadrupole couplings lay typically 10% from the measured ones, but small ones can be far off, and in four salts with nearly degenerate d orbitals Fe's Mössbauer splittings were mostly 1.6 to 3 times too large."}, "notes": ["The gradients are for atoms at rest. Vzz is the tensor's principal value of largest size. A coupling is the size of eQVzz/h, for the isotope's tabulated quadrupole moment Q (Stone, IAEA, INDC(NDS)-0833, 2021). A site's number counts its element's sites in the structure's order.", "The gradients are those of the magnetic state, whose order, uneven filling of the orbitals or slight distortion can give a site a gradient or an asymmetry that the structure's symmetry forbids. Where it makes a site's atoms differ, the largest is given. An NQR line leaves out the hyperfine field of that order, which would split it.", "The remaining notes are on the crystal's structure and ground state.", "In our tests on oxides of divalent Mn or Ni, the gap in r²SCAN with a U was mostly too narrow, by up to 1.8 eV.", "r²SCAN+U can choose the wrong magnetic order, or give one to a crystal that really has none."], "caution": "Some of these results are doubtful; see the notes after them.", "values": {"sites": {"Ni1": {"Vzz_1e21_V_per_m2": 0.32, "asymmetry": 0.0, "isotope": "61Ni", "quadrupole_coupling_size_MHz": 1.24, "highest_NQR_line_MHz": 0.618}, "Ni2": {"Vzz_1e21_V_per_m2": -0.58, "asymmetry": 0.0, "isotope": "61Ni", "quadrupole_coupling_size_MHz": 2.26, "highest_NQR_line_MHz": 1.13}, "Pd": {"Vzz_1e21_V_per_m2": null}, "Ti": {"Vzz_1e21_V_per_m2": 1.02, "asymmetry": 0.0, "Vzz_axis": "along c", "isotope": "49Ti", "quadrupole_coupling_size_MHz": 6.06, "highest_NQR_line_MHz": 1.3}, "O1": {"Vzz_1e21_V_per_m2": 7.28, "asymmetry": 0.75, "isotope": "17O", "quadrupole_coupling_size_MHz": 4.5, "highest_NQR_line_MHz": 1.24}, "O2": {"Vzz_1e21_V_per_m2": 11.6, "asymmetry": 0.5, "isotope": "17O", "quadrupole_coupling_size_MHz": 7.21, "highest_NQR_line_MHz": 2.07}}}, "structure": {"cell": {"a": 5.054, "c": 13.764}, "sites": [["Ni", "3a", 0, 0, 0], ["Ni", "3a", 0, 0, 0.4931], ["Pd", "3a", 0, 0, 0.6936], ["Ti", "3a", 0, 0, 0.2019], ["O", "9b", 0.0315, 0.6852, 0.2658], ["O", "9b", 0.037, 0.3549, 0.7672]], "relaxed_in": "r²SCAN+U (U = 2.4 eV on Ni and 1.4 eV on Ti)", "starting_structure": "a calculated one from the Alexandria database"}, "ground_state": {"method": "r²SCAN+U", "program": "our DFT code", "energy_above_hull_meV_per_atom": 53, "magnetic_order": "ferrimagnetic"}, "repeats": [{"of": "a calculation of field gradients", "report": ["Where the record gives no value, any figure that this repeat has for it isn't a value either.", "Electric field gradients at Ti, by VASP in r²SCAN+U, for the crystal at rest. Vzz is the tensor's principal value of largest size, in 10²¹ V/m², and η its asymmetry. C_Q is the size of eQVzz/h, for ⁴⁹Ti, which has spin 7/2 and Q = +247 mb. Every atom is held where it was in our DFT code's calculation of the field gradients.", "Ti: Vzz = +1.03 along c and η = 0, so ⁴⁹Ti has C_Q = 6.16 MHz and its highest NQR line at 1.32 MHz.", "Vzz at other sites: Ni1 +0.36, Ni2 −0.53, Pd −0.22, O1 +7.40, O2 +11.9. Vzz at Pd is unsure, since it's what is left of large parts that cancel, on which our codes have disagreed.", "In our tests in r²SCAN, gradients of over 10²¹ V/m² differed between the two codes by 2.5% in the median, and by 14% or more at one site in ten.", "The number of sites follows from the structure, which the repeat holds, so it isn't checked."], "run_times": {"this_calculation": ["Our DFT code, r²SCAN+U single point (10 atoms, 98 k-points, spin-polarised): 11 s on 4 vCPUs (AMD EPYC)."]}}], "notes_on_the_results": {"notes": ["In 10²¹ V/m², Vzz comes out as −0.25 (asymmetry 0.00) at Pd. That isn't given as a value, since it's what is left of large parts that cancel, on which our codes have disagreed.", "The gradient at Ni1 and Ni2 is less sure than the known error says. In our repeats of gradients over 0.3 × 10²¹ V/m² that passed our other checks, our DFT code's and VASP's sizes differed by over a quarter at 17 of 48 sites of Ni and 12 of 44 of Ir, against 4% of all others.", "The remaining notes are on the crystal's structure and ground state.", "Its opposed Ni moments are equal, as in an antiferromagnet, and it counts as ferrimagnetic only because no symmetry relates their sites."]}, "run_times": {"this_property": ["Our DFT code, r²SCAN+U single point with electric field gradients (10 atoms, 432 k-points, spin-polarised): 29 s on 16 vCPUs (AMD EPYC)."]}}